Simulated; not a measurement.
{"material": "amorphous SiO₂/largely crystalline HfO₂ with an oxide layer of 75% Y and 25% Eu", "family": "dipole layers between amorphous silica and largely crystalline hafnia", "design": {"dopant": "Y", "codopant": "Eu", "share": 25}, "added_cations_1e14_per_cm2": {"Eu": 1.81, "Y": 5.44}, "method": "Learned potentials made this structure. NEP89 quenched the two films, and PET-MAD relaxed them, and then, with every mass set to 25 u, melted the middle of the stack at 5000 K, held it at 3200 K for 4.5 ps, cooled it to 1400 K in 9 ps and then to 100 K, and relaxed it. r²SCAN in VASP at 420 eV (PAW, Γ point, dipole correction) then relaxed it for up to 12 steps, towards 0.12 eV/Å. Atoms tagged 0 stayed where the potentials put them, and those tagged 2 moved as one body. A threshold shift is the vacuum step of a blank, which is the same stack with a layer of HfO₂, less this stack's. The learned potential is poor for open 4f shells, so it melted Y in place of Eu, and only the DFT relaxation tells the two apart. There Eu is trivalent, with its 4f electrons held in the core, so their levels are left out of the gap. Our DFT code has no PAW file of Eu, Gd or Yb with 4f in the core, so VASP calculated these cells. The undoped ones are our DFT code's.", "check_against_measurements": "This method missed its check: for six elements, differences between mean shifts were 0.32 V off, where 0.25 was allowed and predicting no change gives 0.44. That supports a large change's direction, and not its size. The other quantities are unchecked. No measured shift was compared for Eu. Measured with Y alone, in other stacks: −0.14 V for 0.1 nm of its oxide, and −0.22 V for 0.7 nm (Zheng et al., IEEE Transactions on Electron Devices, 2022).", "limits": "There is no silicon channel, gate metal or fixed charge, and the layer was put at the interface by hand. The potentials have no explicit long-range electrostatics. PET-MAD's energies favour large dipoles more than r²SCAN's do, so it probably exaggerates differences between layers. The slab's free faces can set its gap. The melt's height is fixed by an assumed volume for each oxide, which the added thickness mostly repeats.", "note": "This is one small glass. Its step scatters from glass to glass by 0.6 to 1.2 V, depending on the layer, so only the mean of many is a prediction. A state's shares are of its weight inside VASP's PAW spheres, and another division would give other shares.", "zero_of_the_shifts": "The blank only adds HfO₂ to HfO₂, which should shift nothing, yet its vacuum step lies 0.26 ± 0.05 V from that of the stack with no layer, for an unknown cause. So the zero of these shifts is unsure by about that much, and those from the blank were mostly more negative than the measured ones.", "threshold_shift_of_all_cells_V": {"mean": -0.601, "standard_error": 0.073, "cells": 128, "mean_from_the_stack_with_no_layer": -0.336}, "r2SCAN": {"vacuum_step_hafnia_less_silica_eV": 0.009, "slab_gap_eV": 3.923, "highest_filled_state_shares": {"Si": 0.0, "O": 0.93, "Hf": 0.07, "Eu": 0.0, "Y": 0.0}, "lowest_empty_state_shares": {"Si": 0.18, "O": 0.34, "Hf": 0.08, "Eu": 0.32, "Y": 0.08}, "threshold_shift_V": -1.256, "largest_force_left_eV_per_angstrom": 0.18, "dopants": {"Eu": {"effective_coordination_number": 4.99, "oxygen_bond_angstrom": 2.316, "share_of_its_oxygens_on_Si": 0.8, "share_of_its_oxygens_on_Hf": 0.6}, "Y": {"effective_coordination_number": 4.95, "oxygen_bond_angstrom": 2.246, "share_of_its_oxygens_on_Si": 0.57, "share_of_its_oxygens_on_Hf": 0.61}}, "Si_O_Si_bridges": 38, "oxygens_on_one_Si": 20, "O_O_bonds": 0}, "structure_from_the_learned_potentials": {"cell_angstrom": [10.5, 10.5, 29.0], "elements": "Si O O O O O O Si O Si O O Si O Si Si O O O O O O O Si O Si Si Si O Si O O Si O Si O O O Si Si O O O O O O Si Si O O O O O O Si Si O O O O O Si Si O O O O Si O Si O Si Hf O O Hf O O Hf Hf Hf O O Hf O O Hf O O O O O O Hf Hf O O Hf O O O O O O O O Hf O O Hf O O Hf Hf O O Hf O O O O O O Hf O Hf O O O Hf O O O Hf Hf Hf Hf O O O O O Hf Hf O Eu Y Y O O O O Y O O Y Y Y O O Eu O O O", "tags": "11101010101011101001100101010110001111101001011000011100110100110100000121111222111222112121221211121112111222122122121122212111121221212121222211111111111111111111", "positions_angstrom": [[8.753, 5.073, 14.32], [10.088, 2.979, 11.628], [8.3, 3.948, 15.399], [4.388, 4.452, 6.008], [1.794, 1.147, 11.414], [7.135, 4.186, 5.941], [2.739, 3.441, 12.033], [8.097, 5.47, 6.317], [4.619, 1.61, 11.784], [2.338, 1.19, 5.753], [6.324, 1.353, 9.747], [5.652, 2.505, 7.386], [5.442, 6.266, 8.909], [8.056, 3.925, 10.153], [7.786, 7.941, 15.231], [0.326, 8.301, 8.378], [2.988, 7.084, 16.179], [5.387, 7.601, 7.986], [7.51, 8.94, 6.92], [4.581, 7.17, 13.916], [3.41, 0.324, 16.422], [2.685, 3.723, 7.721], [7.8, 0.941, 7.51], [8.474, 3.427, 11.643], [9.202, 10.196, 5.364], [6.179, 1.317, 11.368], [0.176, 9.542, 5.696], [2.408, 10.396, 15.214], [9.549, 5.746, 5.616], [3.163, 2.125, 11.234], [7.837, 8.308, 11.472], [5.148, 8.707, 5.724], [6.307, 1.23, 8.158], [0.181, 9.492, 7.31], [0.354, 1.736, 10.78], [1.773, 8.265, 9.264], [9.528, 8.398, 9.318], [3.963, 6.322, 9.569], [8.097, 5.39, 9.477], [5.132, 10.328, 5.981], [6.757, 8.826, 14.332], [1.743, 5.409, 5.781], [5.978, 4.854, 8.222], [3.682, 8.456, 11.145], [0.517, 6.892, 7.588], [3.402, 2.135, 9.606], [2.85, 7.382, 10.207], [0.481, 6.482, 6.014], [0.49, 7.967, 5.228], [2.345, 2.781, 5.295], [3.814, 0.568, 5.435], [1.66, 9.08, 18.252], [9.694, 0.605, 10.824], [7.303, 2.351, 11.988], [2.765, 4.144, 6.15], [6.256, 7.944, 6.656], [9.233, 6.126, 10.4], [6.758, 6.32, 9.889], [8.501, 5.274, 7.892], [6.633, 10.41, 11.982], [6.557, 0.323, 5.318], [7.849, 10.387, 6.249], [3.292, 6.56, 14.636], [0.195, 10.215, 13.241], [1.267, 0.123, 5.123], [0.85, 2.366, 9.348], [5.297, 0.058, 7.606], [2.272, 2.344, 8.466], [1.971, 1.234, 7.336], [5.749, 4.013, 6.832], [7.004, 6.656, 6.037], [9.177, 7.705, 10.76], [10.094, 2.179, 23.441], [7.439, 0.628, 20.096], [7.344, 3.953, 20.274], [0.662, 5.693, 19.741], [10.119, 0.711, 19.457], [3.696, 3.928, 23.868], [2.254, 7.427, 22.346], [4.845, 5.676, 23.434], [0.85, 2.261, 19.771], [8.522, 0.655, 14.03], [2.056, 7.353, 20.147], [10.092, 5.679, 23.45], [6.094, 5.677, 21.849], [6.136, 0.426, 23.816], [0.368, 9.209, 19.735], [4.76, 1.089, 19.076], [8.945, 7.43, 23.877], [7.144, 7.893, 16.715], [8.948, 0.435, 23.876], [2.012, 0.35, 20.214], [8.946, 3.927, 23.872], [4.843, 9.174, 23.44], [10.159, 0.148, 15.157], [0.844, 9.172, 21.865], [1.846, 5.642, 18.1], [8.37, 0.527, 18.279], [9.694, 6.238, 17.377], [0.887, 3.93, 23.814], [7.013, 0.092, 16.834], [4.048, 3.666, 16.765], [4.374, 6.062, 18.799], [3.372, 9.175, 22.052], [9.203, 9.177, 18.334], [3.053, 4.949, 14.376], [3.318, 4.119, 18.472], [8.624, 2.18, 22.052], [0.888, 0.429, 23.815], [7.51, 7.429, 22.343], [4.844, 3.781, 19.704], [3.696, 7.427, 23.867], [10.095, 9.178, 23.452], [6.086, 5.523, 19.769], [8.623, 9.181, 22.065], [3.368, 5.677, 22.051], [8.287, 7.35, 18.406], [0.851, 2.178, 21.859], [4.312, 9.001, 18.049], [10.188, 3.878, 19.237], [0.842, 5.682, 21.863], [3.375, 2.176, 22.058], [6.137, 3.934, 23.815], [6.213, 2.233, 19.742], [3.697, 0.425, 23.871], [3.071, 7.456, 18.279], [2.225, 2.211, 18.323], [7.365, 2.423, 18.005], [7.203, 7.25, 20.111], [7.51, 0.43, 22.348], [2.03, 4.025, 20.253], [8.622, 5.68, 22.062], [6.136, 7.423, 23.811], [8.894, 10.054, 12.32], [7.507, 3.93, 22.343], [3.164, 0.252, 18.495], [4.843, 2.177, 23.447], [7.225, 5.558, 18.133], [6.097, 2.183, 21.864], [9.439, 1.316, 16.635], [0.886, 7.429, 23.824], [6.097, 9.173, 21.858], [2.258, 3.927, 22.342], [2.26, 0.426, 22.344], [1.918, 6.559, 11.233], [5.669, 8.409, 12.435], [3.57, 2.716, 15.013], [0.53, 7.154, 15.833], [9.955, 7.316, 19.83], [3.27, 9.795, 13.997], [1.225, 9.351, 15.647], [5.326, 1.537, 14.912], [1.798, 8.861, 12.516], [10.348, 5.408, 14.389], [1.873, 7.114, 13.906], [1.482, 5.091, 12.735], [8.705, 4.143, 17.63], [7.301, 1.853, 15.487], [10.215, 8.277, 11.846], [7.941, 6.466, 14.541], [5.356, 9.593, 16.081], [1.567, 1.286, 14.96], [8.412, 4.55, 12.8], [9.297, 8.61, 15.269]]}, "structure_after_r2SCAN": {"cell_angstrom": [10.5, 10.5, 29.0], "elements": "Si O O O O O O Si O Si O O Si O Si Si O O O O O O O Si O Si Si Si O Si O O Si O Si O O O Si Si O O O O O O Si Si O O O O O O Si Si O O O O O Si Si O O O O Si O Si O Si Hf O O Hf O O Hf Hf Hf O O Hf O O Hf O O O O O O Hf Hf O O Hf O O O O O O O O Hf O O Hf O O Hf Hf O O Hf O O O O O O Hf O Hf O O O Hf O O O Hf Hf Hf Hf O O O O O Hf Hf O Eu Y Y O O O O Y O O Y Y Y O O Eu O O O", "tags": "11101010101011101001100101010110001111101001011000011100110100110100000121111222111222112121221211121112111222122122121122212111121221212121222211111111111111111111", "positions_angstrom": [[9.126, 5.091, 14.233], [10.153, 2.886, 11.596], [8.656, 3.972, 15.3], [4.388, 4.452, 6.008], [1.866, 1.083, 11.328], [7.135, 4.186, 5.941], [2.859, 3.363, 12.06], [8.097, 5.47, 6.317], [4.692, 1.571, 11.732], [2.338, 1.19, 5.753], [6.38, 1.406, 9.736], [5.652, 2.505, 7.386], [5.457, 6.255, 8.907], [8.168, 3.931, 10.122], [8.256, 8.007, 15.033], [0.326, 8.301, 8.378], [3.303, 7.126, 16.055], [5.387, 7.601, 7.986], [7.51, 8.94, 6.92], [5.017, 7.399, 14.053], [3.82, 0.238, 16.145], [2.685, 3.723, 7.721], [7.8, 0.941, 7.51], [8.599, 3.455, 11.616], [9.202, 10.196, 5.364], [6.282, 1.424, 11.363], [0.176, 9.542, 5.696], [2.847, 10.436, 14.89], [9.549, 5.746, 5.616], [3.224, 2.066, 11.197], [7.834, 8.364, 11.353], [5.148, 8.707, 5.724], [6.307, 1.23, 8.158], [0.181, 9.492, 7.31], [0.38, 1.644, 10.754], [1.804, 8.306, 9.193], [9.572, 8.428, 9.341], [3.951, 6.275, 9.5], [8.136, 5.403, 9.48], [5.132, 10.328, 5.981], [7.345, 8.916, 14.037], [1.743, 5.409, 5.781], [5.978, 4.854, 8.222], [3.742, 8.443, 11.011], [0.517, 6.892, 7.588], [3.441, 2.146, 9.57], [2.874, 7.389, 10.1], [0.481, 6.482, 6.014], [0.49, 7.967, 5.228], [2.345, 2.781, 5.295], [3.814, 0.568, 5.435], [1.983, 9.031, 17.956], [9.718, 0.521, 10.79], [7.316, 2.522, 11.993], [2.765, 4.144, 6.15], [6.256, 7.944, 6.656], [9.269, 6.161, 10.368], [6.772, 6.298, 9.882], [8.501, 5.274, 7.892], [6.826, 10.552, 11.966], [6.557, 0.323, 5.318], [7.849, 10.387, 6.249], [3.674, 6.661, 14.526], [0.358, 10.296, 13.06], [1.267, 0.123, 5.123], [0.864, 2.336, 9.336], [5.297, 0.058, 7.606], [2.272, 2.344, 8.466], [1.971, 1.234, 7.336], [5.749, 4.013, 6.832], [7.004, 6.656, 6.037], [9.196, 7.724, 10.768], [10.501, 2.17, 23.16], [7.823, 0.634, 19.845], [7.747, 3.948, 19.969], [1.03, 5.689, 19.492], [10.516, 0.702, 19.248], [4.103, 3.919, 23.587], [2.661, 7.417, 22.065], [5.252, 5.667, 23.153], [1.262, 2.25, 19.504], [8.832, 0.765, 13.995], [2.435, 7.354, 19.915], [10.499, 5.669, 23.168], [6.501, 5.668, 21.568], [6.543, 0.417, 23.534], [0.751, 9.211, 19.491], [5.147, 1.111, 18.741], [9.351, 7.42, 23.595], [7.552, 7.933, 16.496], [9.355, 0.426, 23.595], [2.428, 0.333, 19.927], [9.352, 3.918, 23.59], [5.25, 9.165, 23.158], [10.557, 0.251, 14.991], [1.251, 9.162, 21.583], [2.234, 5.651, 17.882], [8.781, 0.524, 18.063], [10.112, 6.216, 17.265], [1.294, 3.921, 23.533], [7.407, 0.093, 16.624], [4.4, 3.734, 16.483], [4.758, 6.054, 18.565], [3.779, 9.166, 21.771], [9.58, 9.177, 18.121], [3.531, 5.075, 14.138], [3.698, 4.131, 18.208], [9.03, 2.17, 21.771], [1.295, 0.419, 23.533], [7.916, 7.419, 22.061], [5.251, 3.775, 19.395], [4.103, 7.417, 23.586], [10.502, 9.169, 23.17], [6.465, 5.513, 19.51], [9.029, 9.171, 21.784], [3.775, 5.668, 21.77], [8.686, 7.355, 18.211], [1.258, 2.168, 21.578], [4.678, 8.995, 17.92], [10.595, 3.868, 19.04], [1.249, 5.672, 21.581], [3.782, 2.166, 21.776], [6.544, 3.924, 23.533], [6.581, 2.218, 19.485], [4.104, 0.415, 23.589], [3.448, 7.455, 18.125], [2.616, 2.203, 18.043], [7.713, 2.397, 17.763], [7.592, 7.241, 19.874], [7.917, 0.42, 22.067], [2.44, 4.005, 19.977], [9.028, 5.67, 21.78], [6.543, 7.414, 23.529], [8.941, 10.021, 12.384], [7.914, 3.921, 22.061], [3.548, 0.264, 18.215], [5.25, 2.168, 23.166], [7.581, 5.616, 17.874], [6.504, 2.174, 21.583], [9.887, 1.367, 16.514], [1.293, 7.42, 23.543], [6.504, 9.164, 21.576], [2.665, 3.917, 22.06], [2.666, 0.416, 22.062], [1.92, 6.599, 11.124], [5.699, 8.623, 12.324], [3.926, 2.824, 14.69], [0.944, 7.224, 15.762], [10.344, 7.328, 19.622], [3.643, 9.858, 13.602], [1.644, 9.396, 15.266], [5.655, 1.658, 14.636], [1.866, 8.897, 12.393], [10.734, 5.391, 14.304], [2.261, 7.169, 13.762], [1.779, 5.151, 12.689], [9.043, 4.129, 17.522], [7.571, 1.926, 15.384], [10.202, 8.234, 11.921], [8.391, 6.513, 14.436], [5.768, 9.443, 15.931], [1.992, 1.332, 14.697], [8.679, 4.61, 12.735], [9.75, 8.684, 15.16]]}, "run_times": ["melt and quench of 2 cells with the learned potential PET-MAD, 64 runs (164 atoms): 2,312 to 5,777 s each on 4 vCPUs (AMD EPYC, Intel Xeon).", "r²SCAN relaxation in VASP, 128 runs (164 atoms): 1,114 to 4,416 s each on 16 vCPUs (AMD EPYC, Intel Xeon).", "HSE06 single point in VASP, 4 runs (164 atoms): 1,417 to 2,151 s each on 16 vCPUs (AMD EPYC)."]}